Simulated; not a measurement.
{"formula": "K3Pu(BO3)2", "space_group": "C2/m", "property": "band gap", "method": {"name": "HSE06, without phonons or spin–orbit coupling", "program": "dft", "known_error": "We have no test on such magnets, and in our tests on four magnetic dioxides of actinides HSE06 missed the measured gap by 0.3 eV on average."}, "notes": ["Spin–orbit coupling, which is left out, splits a partly filled f shell, and may change this gap markedly.", "Coordinates of k are in the reciprocal axes of the conventional cell.", "The remaining notes are on the crystal's structure and ground state.", "A partly filled 5f shell has several states in r²SCAN, and a calculation can end in one that is up to 0.1 eV per atom above the lowest, with another gap and another ranking of the magnetic orders. An order of the 5f electrons can distort a crystal far more here than it really does: in our tests it strained a cubic one by 3.5%.", "r²SCAN puts the filled 5f levels of plutonium too high and the empty ones too low, so the real gap may be much wider than r²SCAN's, as it was by 1.5 to 2 eV in our tests of three dioxides.", "r²SCAN can choose the wrong magnetic order, or give one to a crystal that really has none."], "caution": "The crystal's structure or ground state is in some doubt; see the notes after the results.", "structure": {"cell": {"a": 9.661, "b": 5.611, "c": 6.829, "beta": 96.84}, "sites": [["K", "2a", 0, 0, 0], ["K", "4i", 0.3365, 0, 0.7598], ["Pu", "2c", 0, 0, 0.5], ["B", "4i", 0.3352, 0, 0.2881], ["O", "4i", 0.1979, 0, 0.3263], ["O", "8j", 0.0956, 0.2867, 0.7316]], "relaxed_in": "r²SCAN", "starting_structure": "a calculated one from the Alexandria database"}, "values": {"band_gap_eV": 2.97, "gap_type": "direct", "valence_top_at": "Γ", "conduction_bottom_at": "Γ", "least_direct_gap_eV": 2.97, "band_gap_with_spin_orbit_eV": null}, "ground_state": {"method": "r²SCAN", "program": "dft", "energy_above_hull_meV_per_atom": 0, "band_gap_eV": 1.1, "band_gap_with_spin_orbit_eV": 0.87, "magnetic_order": "ferromagnetic", "kind_of_order_is_decided_in_this_method": false}, "notes_on_the_results": {"notes": ["Both edges belong to the majority spin.", "The valence bands are as high at the zone-boundary point k = (0, 0, 0.5), to within 0.01 eV.", "HSE06 with spin–orbit coupling isn't set up here for magnets. The change that the coupling makes in r²SCAN would leave a gap of 2.74 eV, but what it does to this partly filled shell there needn't hold in HSE06.", "The remaining notes are on the crystal's structure and ground state.", "The crystal's relaxation began in space group P-3m1 with 12 atoms in the primitive cell, and didn't keep that symmetry.", "The ground state's moments on plutonium are the spins alone, without the orbital moments that spin–orbit coupling brings. The real moments on plutonium, and their order, may be quite different, or they may vanish.", "The magnetic order is undecided, since the lowest states are too close to rank with confidence."]}, "run_times": {"this_property": ["HSE06 single point with band energies, 2 runs (12 atoms, 36 k-points, bands at 4 k-points, spin-polarised): 2.9 to 3.4 min each on 16 vCPUs (Intel Xeon).", "PBEsol+U single point, 2 runs (12 atoms, 18 k-points, spin-polarised): 9 to 21 s each on 4 vCPUs (Intel Xeon).", "PBEsol+U search for the lowest filling of the orbitals (12 atoms, 18 k-points, spin-polarised, light settings): 39 s on 4 vCPUs (Intel Xeon).", "Together these used 1.8 vCPU-hours."]}}